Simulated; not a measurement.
{"formula": "NaPbF5", "space_group": "C2/c", "property": "refractive index and optical absorption", "method": {"name": "r²SCAN by independent particles, moved to HSE06's gap, without excitons, local fields, phonons or spin–orbit coupling", "program": "dft", "known_error": "In our tests on 54 crystals with direct gaps over 1.2 eV, it missed the refractive index measured below the gap by 3% on average, while Abbe numbers were about a quarter too high, and absorption near the edge was often only half the measured."}, "notes": ["If p, d or f levels of Pb form a band edge, spin–orbit coupling mixes them, which can brighten a weak or forbidden transition, though not one that parity forbids, and can shrink the spread between polarisations.", "The onsets rest on HSE06's gap, which is too narrow in such halides, and leave out excitons, which lower a real edge and so take back part of that error. In our tests on five, that gap lay from 1.5 eV under the measured edge of absorption to 0.3 above it.", "The remaining notes are on the crystal's structure and ground state.", "The gap of a halide in r²SCAN is typically 25 to 35% too narrow, by our tests."], "structure": {"cell": {"a": 9.392, "b": 6.693, "c": 8.294, "beta": 116.49}, "sites": [["Na", "4e", 0, 0.4736, 0.25], ["Pb", "4a", 0, 0, 0], ["F", "4e", 0, 0.1001, 0.25], ["F", "8f", 0.0336, 0.2952, 0.9663], ["F", "8f", 0.2374, 0.0485, 0.6326]], "relaxed_in": "r²SCAN", "starting_structure": "a calculated one from the Alexandria database"}, "values": {"refractive_index_at_long_wavelengths": 1.47, "electronic_permittivity": 2.15, "refractive_index_at_589_nm": 1.48, "refractive_index_at_589_nm_by_polarisation": {"at 3° from c": 1.44, "nearly perpendicular to the bc plane": 1.5, "along b": 1.51}, "birefringence_at_long_wavelengths": 0.064, "birefringence_at_589_nm": 0.069, "abbe_number": 41, "onset_of_direct_absorption_at_1_per_μm_eV": 5.4, "onset_above_band_gap_eV": 0.51, "onset_of_direct_absorption_at_10_per_μm_eV": 5.8, "direct_absorption_at_589_nm_per_μm": 0, "efficiency_of_an_ideal_solar_cell_0.5_μm_thick_by_direct_absorption_percent": 0.0}, "ground_state": {"method": "r²SCAN", "program": "dft", "energy_above_hull_meV_per_atom": 21, "magnetic_order": "none"}, "notes_on_the_results": {"notes": ["Every transition is moved up by 1.39 eV, which makes the least direct gap 5.00 eV, as in HSE06. The band gap in HSE06 is 4.89 eV, and without phonons nothing is absorbed between the two.", "The transition across r²SCAN's least direct gap, at Γ, is forbidden or nearly so: its Kane energy 2|p|²/m is under 0.01 eV. The first transition at that point whose mean Kane energy is 1 eV or more lies 1.87 eV higher.", "Direct absorption that is under 1 per μm, but can still matter in a thick piece, begins at the least direct gap of 5.00 eV.", "Some polarisation reaches 1 per μm at 5.37 eV, and at 5.51 eV all of them do, a spread of 0.14 eV. The first polarisation lies along b and the last at 4° from c, 90° apart.", "Up to 12 eV, the mean ε₂, smoothed by 0.1 eV, has peaks of 1.4 at 7.2 eV, 2.6 at 8.4 eV and 1.5 at 11.8 eV."]}, "run_times": {"this_property": ["HSE06 single point with band energies (14 atoms, 30 k-points, bands at 5 k-points): 13 s on 16 vCPUs (Intel Xeon).", "r²SCAN single point with independent-particle optics (14 atoms, 75 k-points, 106 bands, k·p interpolation between the k-points): 79 s on 4 vCPUs (Intel Xeon).", "r²SCAN single point with independent-particle optics (14 atoms, 75 k-points, 1 k-point for the optics, 27 empty bands): 29 s on 4 vCPUs (Intel Xeon).", "Together these used 11 vCPU-minutes."]}}